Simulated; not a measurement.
{"formula": "HoAgSn", "space_group": "P6_3mc", "property": "orbital make-up of the electronic states", "method": {"name": "r²SCAN, with Löwdin's projections of the states", "program": "our DFT code", "known_error": "In our tests on 61 crystals, our DFT code and VASP agreed within 0.05 eV on a centre and 1 point on a share nine times in ten, but another choice of orbitals often changes a share by 10 to 60% of itself, and typically moves a centre by 0.1 eV, or by 0.3 for an early metal's d and 0.7 for a metal's p."}, "notes": ["Our DFT code projects the states on free atoms' orbitals, made orthogonal by Löwdin's method, and our own script averages over energy, so counts and shares are approximate.", "A shell's centre is the mean energy of the middle 80% of its filled states, over all its element's atoms, and its marks are the means around their 10% and 90% points. Its count includes its share of the bonds, so a formally empty shell has one too.", "Energies are from the Fermi level, and states are counted down to −12 eV, or −17 for Ho 5d, Sn 5s and Sn 5p. A shell may have gaps between its marks, so its centre is a mean and needn't be a level. Weight in a distant band can pull a mark far out, and the centre too.", "Densities of states are of both spins, and are converged to about 5%, except beside narrow peaks and in dips. Those at the Fermi level are averaged over about 0.1 eV, so beside a steep edge they take in its tail.", "The rest of the states lies in shells that aren't named, such as most elements' outer s, or in no orbital, as between the atoms. Most metals' empty p shells aren't projected on, so their neighbours' counts and shares take in part of that weight.", "The d shell of Ho is wide enough to take in part of the neighbours' states, so its weight in the filled states and at the Fermi level can be too high.", "These states are calculated without spin–orbit coupling, which would split Sn 5p.", "The remaining notes are on the crystal's structure and ground state.", "Ho is calculated as trivalent, with its 4f electrons held in the core, so their moment and levels are left out. Its PAW file is pslibrary's, regenerated with an added f projector that was set by agreement with VASP.", "The ground state's values with spin–orbit coupling are our DFT code's without it, plus the changes that VASP finds in r²SCAN, since our DFT code can't add it with our PAW files that hold 4f electrons in the core."], "caution": "The crystal's structure or ground state is in some doubt; see the notes after the results.", "structure": {"cell": {"a": 4.684, "c": 7.384}, "sites": [["Ho", "2a", 0, 0, 0], ["Ag", "2b", "1/3", "2/3", 0.1812], ["Sn", "2b", "1/3", "2/3", 0.7793]], "relaxed_in": "r²SCAN", "starting_structure": "a calculated one from the Materials Project"}, "values": {"filled_shells": {"Ho 5d": {"electrons_per_atom": 2.2, "centre_eV": -2.63, "lower_mark_eV": -7.1, "upper_mark_eV": -0.8}, "Ag 4d": {"electrons_per_atom": 9.7, "centre_eV": -5.65, "lower_mark_eV": -6.1, "upper_mark_eV": -4.8}, "Sn 5s": {"electrons_per_atom": 1.4, "centre_eV": -8.05, "lower_mark_eV": -9.1, "upper_mark_eV": -3.9}, "Sn 5p": {"electrons_per_atom": 3.3, "centre_eV": -2.69, "lower_mark_eV": -5.8, "upper_mark_eV": -1.1}}, "states_at_the_fermi_level_per_eV_per_atom": 0.12, "mean_states_per_eV_per_atom_in_ranges_from_the_fermi_level": {"−1.5 to 0 eV": 0.39, "−0.3 to 0 eV": 0.079, "0 to 0.3 eV": 0.21, "0 to 1.5 eV": 0.41}, "shares_at_the_fermi_level_percent": {"Ho 5d": 62, "Sn 5p": 20, "Ag 4d": 7, "Sn 5s": 1, "the rest": 10}, "states_at_the_fermi_level_per_eV_per_atom_of_its_element": {"Ho 5d": 0.23, "Ag 4d": 0.025, "Sn 5s": 0.003, "Sn 5p": 0.076}}, "ground_state": {"method": "r²SCAN", "program": "our DFT code", "energy_above_hull_meV_per_atom": 0, "magnetic_order_without_4f_moments": "none"}, "notes_on_the_results": {"notes": ["Within 1.5 eV of the Fermi level the density of states, per eV and atom and averaged over about 0.1 eV, is highest (0.96) at the lower end of that range. Within 1.5 eV of the Fermi level it is lowest (0.071) at −0.20 eV.", "The remaining notes are on the crystal's structure and ground state.", "Learned potentials relaxed some other structures of this formula and put them higher, and DFT didn't calculate them, so one may still be lower."]}, "run_times": {"this_property": ["Our DFT code, r²SCAN single point with density of states (6 atoms, 405 k-points, 2,304-point k-mesh for the density of states): 41 s on 4 vCPUs (AMD EPYC)."]}}